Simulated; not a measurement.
{"formula": "CuHg2InS4", "space_group": "Pmn2_1", "property": "vacancy", "of": {"defect": "S vacancy", "site": ["S", "2a", 0, 0.1577, 0.6538], "charge": 0}, "method": {"name": "r²SCAN supercell, relaxed in a fixed cell", "program": "dft", "known_error": "In 25 pure metals the vacancy's energy was 0.3 eV from the measured one on average and up to 1.1 eV off; no alloy or metallic compound was checked, and of magnetic compounds only two oxides, whose O vacancies were 0.3 and 0.9 eV too high."}, "notes": ["It is in a supercell of 48 atoms that repeats every 9.7 Å.", "In the compound the chemical potential of S is at most its element's, and wherever it is lower, the vacancy costs less by as much.", "An element's sites are numbered in the order in which the structure lists them.", "The values leave out spin–orbit coupling.", "The remaining notes are on the crystal's structure and ground state.", "r²SCAN puts Cu's and Ag's filled d levels too high, so such a compound's gap is typically 0.6 to 1.1 eV too narrow, and can close."], "values": {"formation_energy_with_its_atom_put_in_its_element_eV": 1.64, "the_same_with_no_atom_moved_eV": 2.96, "element_as": "orthorhombic S₈ (space group Fddd)", "change_of_net_moment_muB": 0.0}, "structure": {"cell": {"a": 8.022, "b": 7.059, "c": 6.648}, "sites": [["Cu", "2a", 0, 0.1621, 0], ["Hg", "4b", 0.2488, 0.3318, 0.4942], ["In", "2a", 0, 0.8377, 0.4979], ["S", "2a", 0, 0.1577, 0.6538], ["S", "2a", 0, 0.8601, 0.1239], ["S", "4b", 0.2359, 0.3202, 0.1069]], "relaxed_in": "r²SCAN", "starting_structure": "a calculated one from the Alexandria database"}, "ground_state": {"method": "r²SCAN", "program": "dft", "energy_above_hull_meV_per_atom": 15, "magnetic_order": "none"}, "notes_on_the_results": {"notes": ["Of the sites that DFT relaxed, the cheapest is S1.", "Relaxing moves the nearest atoms: 1 Cu by 0.57 Å outwards; 1 In by 0.16 Å inwards; 2 Hg by 0.77 Å inwards. The distances that shorten by 0.4 Å or more, to under 3.6 Å, are 1 Hg–Hg from 3.99 to 2.79 Å, 2 Hg–In from 4.02 to 3.22 Å and 1 Cu–Hg from 4.03 to 3.59 Å.", "A learned potential (PET-OMat) gave DFT its first guesses, and found no other low minimum by pushing the atoms around this vacancy. From the undistorted crystal, DFT reached the same energy. Also relaxed: S3 from a pushed guess, 0.06 eV higher (its largest move is Hg's 1.07 Å and its shortest new contact is Hg–In at 2.81 Å); S2, 0.11 eV higher (its largest move is Hg's 0.80 Å and its shortest new contact is Hg–Hg at 2.78 Å); S3 from its first guess, 0.12 eV higher (its largest move is Hg's 1.23 Å and its shortest new contact is Hg–In at 2.79 Å)."]}, "run_times": {"this_property": ["The learned potential PET-OMat, relaxations of a supercell with a vacancy (47 atoms, 3 defect positions): 51 s on 16 vCPUs (Intel Xeon).", "r²SCAN relaxation in a fixed cell, 8 runs (18 k-points): from 65 s (47 atoms, 6 steps) to 4.4 min (47 atoms, 17 steps) on 16 vCPUs (Intel Xeon), summing to 16 min.", "r²SCAN single point, 21 runs (47 atoms): from 22 s (18 k-points) to 3.9 min (140 k-points) on 16 vCPUs, summing to 35 min.", "r²SCAN single point, 2 runs (16 atoms): 43 s (54 k-points) and 3.4 min (420 k-points) on 4 vCPUs (Intel Xeon 6975P-C).", "Together these used 14 vCPU-hours.", "Its runs, timed or not, include those on the perfect crystal, but not any shared ones behind its element's energy."]}}